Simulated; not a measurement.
{"formula": "SrZn2", "space_group": "P6_3/mmc", "property": "plasma frequency and Fermi velocity", "method": {"name": "r²SCAN", "program": "The DFT code and BoltzTraP2 26.3.1", "known_error": "In our tests on 28 metals, its plasma frequencies missed the measured ones by 13% in the median and were mostly too high, most of all in the magnets Fe and FeSn, at 1.7 and 2.6 times the measured."}, "notes": ["BoltzTraP2 interpolated the bands from 2760 irreducible k-points. The sums over the Fermi surface are at 300 K, without spin–orbit coupling. The plasma frequency is Drude's, unscreened. All electrons are taken to have one mean free path λ, which isn't calculated. Correlations that make electrons heavier are left out."], "structure": {"cell": {"a": 5.877, "c": 8.92}, "sites": [["Sr", "4f", "1/3", "2/3", 0.0512], ["Zn", "2a", 0, 0, 0], ["Zn", "6h", 0.8471, 0.6942, 0.25]], "relaxed_in": "r²SCAN", "starting_structure": "a calculated one from the Open Quantum Materials Database"}, "values": {"plasma_frequency_eV": 4.04, "rms_fermi_velocity_1e5_m_per_s": 5.43, "resistivity_times_mean_free_path_1e-16_ohm_m2": 17.5, "lowest_plasma_frequency_eV": 3.6, "highest_plasma_frequency_eV": 4.24, "resistivity_times_mean_free_path_along_best_axis_1e-16_ohm_m2": 16.5, "resistivity_times_mean_free_path_along_worst_axis_1e-16_ohm_m2": 19.9}, "ground_state": {"method": "r²SCAN", "program": "dft", "energy_above_hull_meV_per_atom": 48, "magnetic_order": "none"}, "notes_on_the_results": {"notes": ["The plasma frequency is 4.24 eV in the ab plane and 3.60 along c, with a root mean square of 4.04. On their own k-mesh, these sums have 0.47 states per eV and atom at the Fermi level.", "The resistivity times λ is 16.5 × 10⁻¹⁶ Ω m² in the ab plane and 19.9 along c, with a harmonic mean of 17.5.", "The remaining notes are on the crystal's structure and ground state.", "The crystal lies 48 meV per atom above another structure of this formula, a measured one (COD 2310343) in space group Imma."]}, "run_times": {"this_property": ["r²SCAN single point with band energies (12 atoms, 245 k-points, bands at 40 k-points): 19 s on 4 vCPUs (AMD EPYC).", "r²SCAN single point with band energies, 11 runs (12 atoms, 245 k-points): from 7 s (bands at 80 k-points) to 44 s (bands at 1,380 k-points) on 16 vCPUs (AMD EPYC), summing to 4.5 min.", "BoltzTraP2, band interpolation and Boltzmann transport, 6 runs (12 atoms, 8 bands): from 6 s (40 irreducible k-points) to 1.9 min (2,760 irreducible k-points) on 4 vCPUs, summing to 2.8 min.", "Together these used 85 vCPU-minutes."]}}